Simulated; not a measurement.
{"formula": "AgPuF6", "space_group": "R-3", "property": "magnetic ordering temperature, exchange couplings and magnons", "method": {"name": "r²SCAN+U (U = 1 eV on Pu) fit to collinear orders' energies, with a classical Monte Carlo", "program": "The DFT code and UppASD 6.0.2", "known_error": "Our tests had too few crystals with such spins to give its error."}, "notes": ["These values belong to the calculated collinear order, which may well not be the real one, and another order would have others.", "The couplings are from the energies of collinear orders, with the relaxed crystal held. 12 runs were made, in cells of up to 32 atoms. The k-meshes have 36 to 75 points.", "The Curie–Weiss temperature is much rougher than an ordering temperature, and can have the wrong sign where couplings compete.", "With the same couplings, quantum spins S would have mean-field and Curie–Weiss temperatures (S + 1)/S times as large as these classical ones.", "With a U the couplings and magnons may still be too strong. Classical spins order too low, which can hide that in the temperature.", "The remaining notes are on the crystal's structure and ground state.", "r²SCAN+U can choose the wrong magnetic order, or give one to a crystal that really has none."], "caution": "Some of these results are doubtful; see the notes after them.", "values": {"curie_temperature_K": null}, "structure": {"cell": {"a": 5.6, "c": 16.282}, "sites": [["Ag", "3a", 0, 0, 0], ["Pu", "3b", 0, 0, 0.5], ["F", "18f", 0.0144, 0.3872, 0.2418]], "relaxed_in": "r²SCAN+U (U = 1 eV on Pu)", "starting_structure": "a calculated one from the Alexandria database"}, "ground_state": {"method": "r²SCAN+U", "program": "dft", "energy_above_hull_meV_per_atom": 97, "magnetic_order": "ferromagnetic", "kind_of_order_is_decided_in_this_method": false}, "notes_on_the_results": {"notes": ["Because of the f moments of Pu, none of the figures below is given as a value.", "They are fitted to E = −Σ J e·e over pairs of unit vectors, so a positive J favours parallel spins. There are 3 couplings, out to 8.4 Å, which take in those of longer bonds. The fit misses the energies by 0.00 meV per spin, where those energies span 0.66 meV per spin. The spins are Pu 3.0 μB, by the orders' net moments. Spin–orbit coupling is left out, and the functional describes the f moments of Pu badly, so what follows may be far from the truth. One of the orders lies 0.17 meV per spin below the calculated order.", "The chief couplings in meV, each with the first atom's number of such neighbours: Pu–Pu +0.08 (6 at 5.60 Å), +0.04 (6 at 6.32 Å), −0.07 (6 at 8.44 Å).", "All of one atom's couplings add up to: Pu +0.33 meV.", "Cooled in UppASD, the model ends in another collinear order, 0.16 meV per spin below this order. That gain is 49.9% of the cooled state's energy. In that state the Pu–Pu pairs at 6.32 Å that are parallel in this order have a mean cosine of −1.00, and the Pu–Pu pairs at 8.44 Å that are parallel in this order have a mean cosine of −1.00.", "In a classical Monte Carlo (UppASD) the cooled state orders at 2.0 K, against 2.6 K in mean field. That state isn't the collinear order that was calculated. The order's stiffness depends on distant couplings, which stand in for all longer ones, so the Monte Carlo's figure is rough. The Curie–Weiss temperature is +1.3 K for these classical spins.", "The remaining notes are on the crystal's structure and ground state.", "Started from a learned potential's guess instead, DFT relaxes the crystal into another form, with space group Fm-3m and 21.48 Å³ per atom, which is 3 meV per atom lower.", "Another structure of this formula, one built by analogy with a form of AgUF₆, in space group P4_2/mcm, lies 9 meV per atom below the crystal.", "The ground state's moments on plutonium are the spins alone, without the orbital moments that spin–orbit coupling brings. The real moments on plutonium, and their order, may be quite different, or they may vanish.", "The magnetic order is undecided, since the lowest states are too close to rank with confidence.", "The gap depends on the order: in r²SCAN+U and on the same k-points, another state, with opposed spins and no net moment, has a gap that is 0.08 eV wider."]}, "run_times": {"this_property": ["r²SCAN+U single point, 10 runs (spin-polarised): from 41 s (16 atoms, 64 k-points) to 2.9 min (32 atoms, 36 k-points) on 16 vCPUs, summing to 14 min.", "r²SCAN+U single point, 2 runs (16 atoms, 64 k-points, spin-polarised): 90 to 91 s each on 4 vCPUs (Intel Xeon).", "UppASD, classical Heisenberg Monte Carlo temperature scan with the model's ground state (1 spin and 9 couplings per cell, supercells of some thousands of spins): 28 s on 16 vCPUs (AMD EPYC).", "Together these used 4.0 vCPU-hours."]}}